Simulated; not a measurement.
{"formula": "Ti2VRu3", "space_group": "P4/mmm", "property": "plasma frequency and Fermi velocity", "method": {"name": "r²SCAN", "program": "The DFT code and BoltzTraP2 26.3.1", "known_error": "In our tests on 28 metals, its plasma frequencies missed the measured ones by 13% in the median and were mostly too high, most of all in the magnets Fe and FeSn, at 1.7 and 2.6 times the measured."}, "notes": ["BoltzTraP2 interpolated the bands from 3875 irreducible k-points. The sums over the Fermi surface are at 300 K, without spin–orbit coupling, averaged over magnetic domains. The plasma frequency is Drude's, unscreened. All electrons are taken to have one mean free path λ, which isn't calculated. Correlations that make electrons heavier are left out.", "These are the figures of the magnetic order that is given, and can change much with that order."], "caution": "The crystal's structure or ground state is in some doubt; see the notes after the results.", "values": {"plasma_frequency_eV": 3.43, "rms_fermi_velocity_1e5_m_per_s": 4.18, "resistivity_times_mean_free_path_1e-16_ohm_m2": 20.9, "lowest_plasma_frequency_eV": 3.0, "highest_plasma_frequency_eV": 3.63, "resistivity_times_mean_free_path_along_best_axis_1e-16_ohm_m2": 17.5, "resistivity_times_mean_free_path_along_worst_axis_1e-16_ohm_m2": 34.2}, "structure": {"cell": {"a": 3.047, "c": 9.094}, "sites": [["Ti", "2g", 0, 0, 0.3309], ["V", "1a", 0, 0, 0], ["Ru", "1d", 0.5, 0.5, 0.5], ["Ru", "2h", 0.5, 0.5, 0.1634]], "relaxed_in": "r²SCAN", "starting_structure": "a calculated one from the Alexandria database"}, "ground_state": {"method": "r²SCAN", "program": "dft", "energy_above_hull_meV_per_atom": 20, "magnetic_order": "antiferromagnetic"}, "notes_on_the_results": {"notes": ["The plasma frequency is 3.63 eV in the ab plane and 3.00 along c, with a root mean square of 3.43. On their own k-mesh, these sums have 0.36 states per eV and atom at the Fermi level.", "The resistivity times λ is 17.5 × 10⁻¹⁶ Ω m² in the ab plane and 34.2 along c, with a harmonic mean of 20.9.", "The remaining notes are on the crystal's structure and ground state.", "DFT often gives a metal weak moments that the real one lacks, so this one's may not be real."]}, "run_times": {"this_property": ["r²SCAN single point with band energies, 19 runs (12 atoms, 512 k-points, spin-polarised): from 23 s (bands at 84 k-points) to 55 s (bands at 484 k-points) on 16 vCPUs (AMD EPYC), summing to 14 min.", "BoltzTraP2, band interpolation and Boltzmann transport, 4 runs (12 atoms): from 11 s (18 bands, 84 irreducible k-points) to 34 s (24 bands, 1,338 irreducible k-points) on 4 vCPUs (AMD EPYC), summing to 81 s.", "BoltzTraP2, band interpolation and Boltzmann transport (12 atoms, 24 bands, 3,875 irreducible k-points): 67 s on 32 vCPUs (Intel Xeon).", "Together these used 4.4 vCPU-hours."]}}